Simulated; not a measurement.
{"formula": "Sc5RhZn4", "space_group": "P4/mmm", "property": "optical response and colour of a metal", "method": {"name": "r²SCAN", "program": "dft", "known_error": "In our tests on 21 metals, its reflectance near 633 nm missed the measured one by 4 percentage points in the median, but by 19 to 28 in copper, TiN and AuAl₂, and in an earlier test by 38 in VN."}, "notes": ["The spectrum is that of independent particles, without local fields or spin–orbit coupling. The free electrons' damping isn't calculated, but taken as 0.1 eV. The transitions between bands are smeared by 0.1 eV, and their lifetimes, which would smooth peaks and dips, are left out.", "A reflectance is a flat surface's at normal incidence, and the colour is that of its mirror reflection in daylight. They and ε are means over polarisations. The film is free-standing and has that mean ε, and the sunlight is AM1.5G. The sphere is far smaller than the wavelength, and a value for a range is a mean over photon energy.", "The lowest plasmon is taken as the first energy at which ε₁ rises through zero with an ε₂ under 2, or under 5 if that zero is sharp. The strongest peak of energy loss can lie far higher. Over 8 eV ε₁ often grazes zero, so the plasmon can be many eV wide, and another zero could have counted. Its energy hasn't been tested against measurement."], "values": {"unscreened_plasma_energy_of_free_electrons_eV": 4.69, "least_unscreened_plasma_energy_over_polarisations_eV": 4.26, "polarisation_of_plasmon_and_onset": "across c", "lowest_plasmon_eV": 13.15, "interband_onset_eV": null, "reflectance_percent": {"450 nm": 43, "550 nm": 46, "633 nm": 49, "650 nm": 50}, "permittivity_at_633_nm": {"ε1": -0.53, "ε2": 14}, "interband_ε2": {"0.5 eV": 14, "0.75 eV": 8.7, "1 eV": 8.2, "1.25 eV": 15, "1.5 eV": 19, "2 eV": 14, "3 eV": 10, "5 eV": 9.2}, "plasmonic_quality_−ε1/ε2_at_633_nm": 0.04, "colour_CIELAB": {"L*": 74, "a*": 1, "b*": 3, "C*": 3}, "sunlight_absorbed_by_an_opaque_piece_percent": 47, "daylight_through_a_10_nm_film_percent": 33, "width_of_hyperbolic_range_eV": 0.0, "absorption_of_a_small_sphere_in_water_um2_per_um3": {"400 to 700 nm": 19, "700 to 1350 nm": 8.1}, "mean_interband_ε2_from_800_to_2500_nm": 12}, "structure": {"cell": {"a": 3.298, "c": 16.616}, "sites": [["Sc", "1a", 0, 0, 0], ["Sc", "2g", 0, 0, 0.2028], ["Sc", "2g", 0, 0, 0.4062], ["Rh", "1d", 0.5, 0.5, 0.5], ["Zn", "2h", 0.5, 0.5, 0.1013], ["Zn", "2h", 0.5, 0.5, 0.3034]], "relaxed_in": "r²SCAN", "starting_structure": "a calculated one from the Alexandria database"}, "ground_state": {"method": "r²SCAN", "program": "dft", "energy_above_hull_meV_per_atom": 7, "magnetic_order": "none"}, "notes_on_the_results": {"notes": ["The free electrons' plasma energy is 4.69 eV (4.9 across c and 4.3 along c). The plasmon is given for light polarised across c, where the crystal conducts best. That polarisation's ε₁ first rises through zero at 1.18 eV, but with an ε₂ of 13 that is too damped to count as a plasmon. The lowest zero that is sharp, or has little loss, is the plasmon at 13.15 eV.", "Up to 8 eV, the mean ε₂ of the transitions between bands has a local peak of 20 at 1.6 eV. For light polarised across c, the ε₂ of the transitions between bands is already over 1 at 0.3 eV, the lowest energy that is looked at, so no onset is given. A clear window, in which it stays under 1 just above the plasmon, is looked for only where the plasmon lies under 5 eV.", "At 633 nm, by axis, ε is 0.17 + 13i across c and −1.9 + 16i along c. Depending on the polarisation, it reflects 47% across c and 53% along c, a contrast of 6 points.", "The absorption of a small sphere of it in water has no strong, clear peak between 0.5 and 5 eV, but rises to 55 μm² per μm³ by 5 eV. The sphere's plasmon needs ε₁ near −3.5 and a small ε₂.", "From 1.95 eV to 2.44 eV, ε₁ is negative for one polarisation and positive for another, and that is the widest of several such stretches. But to count as hyperbolic it has to be larger in size than ε₂ in both, and no such range is 0.05 eV wide. Within that stretch it comes nearest at 2.12 eV, where ε is 1.5 + 13i across c and −1.5 + 14i along c."]}, "run_times": {"this_property": ["r²SCAN single point with independent-particle optics (10 atoms, 507 k-points, 147 bands, k·p interpolation between the k-points): 1.8 min on 4 vCPUs (AMD EPYC)."]}}